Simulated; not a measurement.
{"formula": "HfRh5Zn4", "space_group": "P4/mmm", "property": "relaxed structure and formation energy", "method": {"name": "r²SCAN", "program": "dft", "known_error": "On alloys and other crystals with few anions or none in our tests, it missed measured formation enthalpies by 0.05 eV per atom and volumes by 1.5% on average. Its competing phases and elements may have used any of our builds. Put on one zero, their energies agreed within 0.13 meV per atom in nine of ten, but about one magnetic run in fifty ended in another state."}, "notes": ["A learned potential took the relaxation's first steps, and DFT finished it. No distortion of lower symmetry was looked for, except any that an order of spins or orbitals brings, so the crystal may be unstable against one.", "The values with spin–orbit coupling rest on a further run, with no atom moved. All the others leave it out.", "The hull is built from a list of measured and predicted phases of these elements, in the same method. Most of those were relaxed by a learned potential and then loosely by DFT, which in a few left the potential's cell as it was.", "In our tests the cohesive energies of 22 transition metals missed by 0.4 eV per atom on average, and a compound carries its elements' errors in proportion.", "The states at the Fermi level are averaged over about 0.1 eV.", "A label such as Rh1 counts that element's sites, in the structure's order.", "The formation energy is relative to hcp Hf, fcc Rh and hcp Zn.", "Our list of phases has no other structure of this formula, so none was compared."], "structure": {"cell": {"a": 3.094, "c": 14.732}, "sites": [["Hf", "1a", 0, 0, 0], ["Rh", "1d", 0.5, 0.5, 0.5], ["Rh", "2h", 0.5, 0.5, 0.108], ["Rh", "2h", 0.5, 0.5, 0.304], ["Zn", "2g", 0, 0, 0.2116], ["Zn", "2g", 0, 0, 0.4032]], "relaxed_in": "r²SCAN", "before_relaxation": {"source": "a calculated one from the Alexandria database", "space_group": "P4/mmm", "cell": {"a": 3.129, "c": 14.887}, "sites": [["Hf", "1a", 0, 0, 0], ["Rh", "1d", 0.5, 0.5, 0.5], ["Rh", "2h", 0.5, 0.5, 0.1068], ["Rh", "2h", 0.5, 0.5, 0.3035], ["Zn", "2g", 0, 0, 0.2112], ["Zn", "2g", 0, 0, 0.403]]}}, "values": {"formation_energy_eV_per_atom": -0.594, "energy_above_hull_meV_per_atom": 63, "cohesive_energy_eV_per_atom": 4.54, "band_gap_eV": 0.0, "states_at_fermi_level_per_eV_per_atom": 0.37, "unenhanced_sommerfeld_coefficient_mJ_per_K2_per_mol_of_atoms": 0.86, "density_g_per_cm3": 11.24, "volume_Å3_per_atom": 14.11, "magnetic_order": "none", "formation_energy_with_spin_orbit_eV_per_atom": -0.594, "band_gap_with_spin_orbit_eV": 0.0, "states_at_fermi_level_with_spin_orbit_per_eV_per_atom": 0.37, "dimensions_of_bonding": 3, "is_polar": false, "nearest_neighbours_Å": {"Rh–Zn": 2.58, "Hf–Rh": 2.71}, "neighbours": {"Hf": "8 Rh at 2.71 Å, 4 Hf at 3.09 Å and 2 Zn at 3.12 Å", "Rh1": "8 Zn at 2.61 Å and 6 Rh (2 at 2.89 and 4 at 3.09 Å)", "Rh2": "4 Zn at 2.67 Å, 4 Hf at 2.71 Å and 6 Rh (1 at 2.89, 4 at 3.09 and 1 at 3.18 Å)", "Rh3": "8 Zn (4 at 2.58 and 4 at 2.63 Å) and 6 Rh (2 at 2.89 and 4 at 3.09 Å)", "Zn1": "8 Rh (4 at 2.58 and 4 at 2.67 Å), 5 Zn (1 at 2.82 and 4 at 3.09 Å) and 1 Hf at 3.12 Å", "Zn2": "8 Rh (4 at 2.61 and 4 at 2.63 Å) and 2 Zn at 2.82 and 2.85 Å"}, "lowest_mixture_of_other_formulas": [{"formula": "HfRh6Zn5", "space_group": "Cmmm", "share_of_atoms": 0.6, "formation_energy_eV_per_atom": -0.622, "structure_is_from": "Alexandria"}, {"formula": "HfRh4Zn3", "space_group": "P4/mmm", "share_of_atoms": 0.4, "formation_energy_eV_per_atom": -0.709, "structure_is_from": "OQMD"}], "energy_above_that_mixture_meV_per_atom": 63}, "notes_on_the_results": {"notes": ["No lower state came from starting with parallel spins."]}, "run_times": {"relaxation_and_ground_state": ["The learned potential PET-MAD, first guess at the structure, which DFT may not use (10 atoms): 14 s on 4 vCPUs (AMD EPYC).", "r²SCAN single point, 5 runs (10 atoms): from 19 s (256 k-points, light settings) to 39 s (256 k-points, spin-polarised, light settings) on 4 vCPUs (Intel Xeon), summing to 2.4 min.", "r²SCAN relaxation (10 atoms, 288 k-points, 4 steps): 29 s on 4 vCPUs (Intel Xeon).", "r²SCAN relaxation (10 atoms, 676 k-points, 4 steps): 12 s on 16 vCPUs (AMD EPYC).", "r²SCAN single point with band energies (10 atoms, 324 k-points, bands at 162 k-points): 7 s on 16 vCPUs (AMD EPYC).", "r²SCAN single point with density of states (10 atoms, 162 k-points, 1,296-point k-mesh for the density of states): 49 s on 4 vCPUs (Intel Xeon).", "r²SCAN+SOC single point with density of states (10 atoms, 162 k-points, 1,296-point k-mesh for the density of states): 35 s on 16 vCPUs (Intel Xeon).", "Together these used 30 vCPU-minutes."]}}